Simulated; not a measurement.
{"formula": "ZnPdGaO4", "space_group": "C2/m", "property": "surface energy and work function", "of": {"face": "(1 1 -1)", "terminations": ["Zn, with 2 O at 0.94 Å beneath it as cut", "PdGaO4, with Zn at 1.10 Å beneath it as cut"]}, "method": {"name": "r²SCAN on a slab", "program": "dft", "known_error": "In our r²SCAN tests on four faces of Fe and Ni, work functions were 0.25 to 1.0 eV too low, and Fe's mean surface energy matched measurement; other magnets' are untested."}, "notes": ["The slab was started in the crystal's magnetic order, and no other was tried at the face.", "The surface stress is rough: in our test on one face of a metal, it went from 0.8 to 1.9 N/m with the mesh and the thickness.", "The moments are sizes, for each element's outermost atoms, however deep those lie. Each is within a sphere whose radius is about 0.4 of its atom's shortest bond, so a change in that bond at the face changes the value by that alone.", "The slab's two sides differ, so its energy and stress are their means, and any pair of numbers is in the order of the terminations.", "The slab is bare and stoichiometric. A learned potential (PET-OMat) chose its cut and starting positions, from which r²SCAN relaxed it, with its middle held. A reconstruction may have been missed, and no other thickness was tried.", "The remaining notes are on the crystal's structure and ground state.", "Without a U, r²SCAN can turn an insulating oxide or halide with moments into a metal.", "r²SCAN can give a metal moments that are too large, or that the real one lacks, and can choose the wrong order."], "caution": "Some of these results are doubtful; see the notes after them.", "values": {"mean_surface_energy_J_per_m2": 0.9, "work_function_eV": null, "mean_tensile_surface_stress_averaged_over_directions_N_per_m": 1.6, "outer_atoms_move_out_from_slab_middle_A": [{"Zn": -0.72}, {"O": {"least": -0.33, "greatest": 0.0}, "Ga": -0.26, "Pd": -0.07}], "moment_within_spheres_of_topmost_atoms_μB": [{"Pd": 0.04}, {"Pd": 0.5}], "their_moment_within_spheres_in_the_crystal_μB": [{"Pd": 0.54}, {"Pd": 0.54}]}, "structure": {"cell": {"a": 10.256, "b": 6.074, "c": 6.03, "beta": 125.04}, "sites": [["Zn", "4i", 0.3789, 0, 0.6223], ["Pd", "4e", 0.25, 0.25, 0], ["Ga", "2a", 0, 0, 0], ["Ga", "2c", 0, 0, 0.5], ["O", "4i", 0.2276, 0, 0.7138], ["O", "4i", 0.236, 0, 0.2144], ["O", "8j", 0.0091, 0.2236, 0.7611]], "relaxed_in": "r²SCAN", "starting_structure": "a calculated one from the Alexandria database", "slab": {"atoms": 84, "thickness_A": 12.8, "surface_cell": {"a": 6.03, "b": 11.92, "gamma": 91.1}}}, "ground_state": {"method": "r²SCAN", "program": "dft", "energy_above_hull_meV_per_atom": 84, "magnetic_order": "antiferromagnetic"}, "notes_on_the_results": {"notes": ["The crystal has next to no gap, but the slab has one of 0.39 eV, and its Fermi level is taken at the middle of that. So its levels are unreliable, and aren't given as values.", "The cut breaks 5.6 Ga–O (2.02 to 2.04 Å), 5.6 Pd–O (2.05 to 2.21 Å) and 5.6 Zn–O (1.92 to 2.00 Å) bonds per nm², for the two new faces together.", "Another cut of this face gives 0.92 J/m², as the mean of its two sides.", "The remaining notes are on the crystal's structure and ground state.", "The crystal's relaxation began in space group Imma with 14 atoms in the primitive cell, and didn't keep that symmetry."]}, "run_times": {"this_property": ["The learned potential PET-OMat, first guess at the structure, which DFT may not use (28 atoms): 12 s on 4 vCPUs (AMD EPYC).", "The learned potential PET-OMat, screening and relaxations of candidate slabs, 4 runs: from 2.7 min (at most 96 atoms, 1 face) to 8.2 min (at most 146 atoms, 6 faces) on 16 vCPUs, summing to 19 min.", "r²SCAN relaxation in a fixed cell, 6 runs (84 atoms, 24 k-points, spin-polarised, cell with vacuum): from 12 min (7 steps) to 17 min (9 steps) on 16 vCPUs (Intel Xeon), summing to 90 min.", "r²SCAN single point, 9 runs (spin-polarised): from 3.0 min (28 atoms, 756 k-points) to 16 min (84 atoms, 54 k-points, cell with vacuum) on 16 vCPUs, summing to 92 min.", "r²SCAN single point with band energies, 3 runs (84 atoms, bands at 17 k-points, spin-polarised, cell with vacuum): from 17 min (54 k-points) to 24 min (45 k-points) on 16 vCPUs (Intel Xeon), summing to 61 min.", "Together these used 70 vCPU-hours.", "These runs were for 6 cuts of its faces together."]}}